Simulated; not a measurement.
{"property": "migration barrier of a dopant or an impurity", "host": "TaC", "host_structure": "rock-salt", "guest": "Cr", "defect": "Cr on a site of Ta, paired with a vacancy of Ta", "definition": "The highest point of the lowest path that was found on which the guest can travel without end in at least one direction, counted from the defect's lowest form (a form is a relaxed local minimum). As for diffusion in equilibrium, the path needn't pass through that form, though a guest that starts there has to get out of it first. Only paths on which the vacancy stays within 4.5 Å of the guest's site count, so the path has any way that the vacancy needs round the guest as well as their exchange. At most one host atom may be on a site of another element, and it has to stay near the guest. It leaves out the energy to form the vacancy.", "method": "Plane-wave PAW DFT in our DFT code, on the host's r²SCAN lattice, with the supercell fixed and all atoms free. Forms were relaxed from many starts and joined by climbing-image elastic bands, in r²SCAN at 420 eV, in 128 sites with 2×2×2 k-points. In all it took 19 relaxations and 24 bands in r²SCAN. r²SCAN's barrier is from single points on the deciding structures, at 520 eV with 4×4×4 k-points. The moments were free, from one start in which none was reversed. There is no zero-point, thermal, spin–orbit or added dispersion term.", "known_errors": "r²SCAN missed 10 measured activation energies of solutes in Cu and Al by 0.23 eV on average (at worst 0.56 too low). No other host was checked. The search can miss a lower form or path. A second one, with other random starts and twice the effort, moved 3 of 97 barriers by over 0.1 eV. VASP, on the same structures, came within 0.02 eV of 18 r²SCAN barriers of closed-shell defects in hosts with a gap, on average, and 0.11 at worst.", "doubts": ["Some of these results are doubtful; see the notes after them."], "migration_barrier_eV": {"r2SCAN": 5.09}, "r2SCAN_barrier_is_for_travel": "in all three dimensions", "highest_hop_in_which_the_guest_moves": {"top_over_the_lowest_form_eV": {"r2SCAN": 3.39}, "top_over_its_own_lower_end_in_r2SCAN_as_relaxed_eV": 2.86}, "directions": {"about": "These are r²SCAN's as relaxed, and those by extent count from form A. Directions and planes are in the conventional cell, and stand for their equivalents, which together may span more dimensions than one path does. All but the lowest had a lighter search, and so are upper bounds.", "r2SCAN_barriers_by_extent_of_travel_eV": {"in all three dimensions": 4.95}}, "path": {"about": "Structures and energies here are r²SCAN's as relaxed, before the final single points, and energies count from form A. A letter stands for all of a form's copies by symmetry, and a hop may be taken either way. Up to five of the lowest forms are listed, with those on the path. Other atoms than those named may lie well off their sites.", "forms": {"A": {"r2SCAN_energy_eV": 0.0, "is": "Cr on a site of Ta, with a site of Ta empty 4.5 Å from its own. Nearest to the guest are 6 C at 2.15 to 2.21 Å."}, "B": {"r2SCAN_energy_eV": 0.46, "is": "Cr on a site of Ta, with a site of Ta empty 3.2 Å from its own. Nearest to the guest are 6 C at 2.15 to 2.28 Å."}, "C": {"r2SCAN_energy_eV": 2.17, "is": "Cr on a site of Ta, with a site of Ta empty 3.2 Å from its own. Nearest to the guest are 7 C at 2.10 to 2.27 Å."}, "D": {"r2SCAN_energy_eV": 2.46, "is": "Cr on a site of Ta, with a site of Ta empty 4.5 Å from its own. Nearest to the guest are 5 C at 2.14 to 2.20 Å."}, "E": {"r2SCAN_energy_eV": 2.57, "is": "Cr on a site of Ta, with a site of Ta empty 3.2 Å from its own. Nearest to the guest are 5 C at 2.11 to 2.23 Å and 1 C at 2.44 Å."}}, "hops": [{"hop": 1, "between": ["B", "B"], "largest_moves": "Ta by 3.0 Å", "r2SCAN_energies_along_it_eV": [0.46, 1.04, 2.75, 4.63, 4.95, 4.29, 2.83, 1.0, 0.47], "is_the_highest": true}, {"hop": 2, "between": ["B", "B"], "largest_moves": "Cr by 2.9 Å", "r2SCAN_energies_along_it_eV": [0.46, 1.17, 2.57, 3.32, 2.82, 1.72, 0.77, 0.48]}], "a_sequence_of_hops_that_repeats": [1, 2], "at_the_highest_saddle": "Nearest to the guest are 3 C at 2.02 to 2.08 Å and 2 C at 2.30 to 2.32 Å.", "r2SCAN_top_of_the_lowest_path_found_that_passes_through_A_as_relaxed_eV": 5.36}, "r2SCAN_as_relaxed_by_sites_in_the_supercell_eV": {"128": 4.95}, "structures": {"about": "The cells are the host's r²SCAN ones. The atoms are those within 4.5 Å of the guest, in Å from it, as r²SCAN relaxed them. The saddle needn't lie beside the lowest form.", "space_group": "Fm-3m (225)", "conventional_cell_ang": [[4.462, 0.0, 0.0], [0.0, 4.462, 0.0], [0.0, 0.0, 4.462]], "supercell_ang": [[0.0, 8.924, 8.924], [8.924, 0.0, 8.924], [8.924, 8.924, 0.0]], "lowest_form": ["Cr 0.00 0.00 0.00", "C 0.00 0.00 2.15", "C 0.00 0.00 -2.19", "C 0.00 2.20 0.02", "C 2.20 0.00 0.02", "C -2.21 0.00 0.02", "C 0.00 -2.21 0.02", "Ta 2.20 0.00 -2.20", "Ta 0.00 2.20 -2.20", "Ta -2.21 -0.01 -2.20", "Ta 0.00 -2.21 -2.20", "Ta 2.22 2.21 0.02", "Ta -2.21 -2.22 0.02", "Ta -2.22 2.21 0.02", "Ta 2.22 -2.22 0.02", "Ta 2.17 0.00 2.29", "Ta 0.00 2.16 2.29", "Ta -2.17 -0.01 2.29", "Ta 0.00 -2.17 2.29", "C 2.23 2.23 -2.21", "C -2.23 2.23 -2.21", "C -2.23 -2.23 -2.20", "C 2.23 -2.24 -2.21", "C 2.23 2.23 2.25", "C -2.23 2.23 2.25", "C 2.23 -2.23 2.25", "C -2.23 -2.23 2.25", "Ta 0.00 0.00 -4.48", "Ta 0.00 4.49 0.02", "Ta 4.49 0.00 0.02", "Ta -4.50 0.00 0.02", "Ta 0.00 -4.50 0.02"], "highest_saddle": ["Cr 0.00 0.00 0.00", "C -2.01 0.17 -0.16", "C 0.22 -2.06 -0.16", "C 0.22 0.17 2.07", "C 0.30 0.28 -2.26", "C 0.28 2.29 -0.26", "C 2.56 -0.07 0.08", "Ta 1.91 1.26 -1.19", "Ta -2.01 0.17 2.08", "Ta 0.21 -2.04 2.06", "Ta -2.03 -2.08 -0.16", "Ta -1.98 0.19 -2.39", "Ta -1.97 2.42 -0.17", "Ta 0.31 -2.02 -2.37", "Ta 0.30 2.38 2.02", "Ta 2.46 0.22 2.11", "Ta 2.48 -2.11 -0.21", "C -2.02 -2.05 2.06", "Ta 0.07 2.57 -2.57", "C -1.99 -2.04 -2.39", "C -1.99 2.40 2.05", "C 2.46 -2.08 2.09", "C -2.04 2.43 -2.42", "C 2.46 -2.09 -2.39", "C 2.46 2.40 2.10", "Ta -4.21 0.20 -0.19", "Ta 0.24 -4.30 -0.18", "Ta 0.24 0.18 4.31", "C 2.46 2.59 -2.59"]}, "notes_on_the_results": {"doubts": ["The lowest form has the vacancy as far from the guest as the definition allows, so they may repel, and be kept together only by the definition. r²SCAN's barrier counts from a separation of 4.5 Å, and leaves out any work to bring the vacancy there."]}, "warnings_in_any_run_including_those_set_aside": {"cutoff_below_recommended": "The cutoff of 420 eV is below the recommended 500 eV.", "neb_end_point": "The last end point has a residual force of 0.182 eV/Å, so the barrier from this end point is underestimated.", "neb_electronic_states": "The barrier may be based on energies from two different electronic states.", "lost_moment": "An atom or the cell lost its initial magnetic moment.", "changed_spin": "The magnetic moment of an atom or the cell changed by 0.7 Bohr magnetons between two SCF runs.", "changed_orbitals": "An atom's p, d or f electrons moved to other orbitals or atoms between two SCF runs."}, "run_times": ["a stretch of the search, which is many r²SCAN relaxations and elastic bands, in our DFT code, 5 runs (127 atoms): 2,213 to 6,616 s each on 32 vCPUs (AMD EPYC, Intel Xeon).", "r²SCAN single point, at the higher cutoff and on the finer mesh, in our DFT code, 3 runs (127 atoms): 857 to 1,143 s each on 16 vCPUs (AMD EPYC).", "r²SCAN single point, at the higher cutoff and on the finer mesh, in our DFT code, 3 runs (127 atoms): 438 to 789 s each on 32 vCPUs (AMD EPYC)."]}